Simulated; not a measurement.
{"property": "capture of carriers at a defect's level", "host": "β-Si₃N₄", "formula": "Si3N4", "space_group": "P6_3/m", "defect": "Al on a site of Si next to C on a site of Si", "symbol": "Al_Si–C_Si", "level": "(-1/-2)", "series": ["Capture at the levels of Al_Si–C_Si in β-Si₃N₄", "Capture at the (-1/-2) level of Al_Si in β-Si₃N₄, alone and with a neighbouring defect", "Capture at the (-1/-2) level of C_Si in β-Si₃N₄, alone and with a neighbouring defect"], "method": "Every value is calculated by DFT, and not measured, in our plane-wave PAW DFT code. Each is under its method's name: the screened hybrid HSE06; DD-r²SCAN, which is r²SCAN with a share of 1/ε∞ = 0.248 of unscreened exact exchange; the middle-range hybrid HISS; or plain r²SCAN, whose gap is too narrow. The cell has 168 sites, on r²SCAN's lattice, with one mean-value k-point and smooth cutoffs centred on 480 eV (HSE06 and HISS) and 510 eV (DD-r²SCAN and r²SCAN). Each charge's start came from a search of many sites, shapes and spins in r²SCAN and HSE06, on an earlier build. HSE06 relaxed those starts. To find two states that a downhill path joins, one charge's structure is then given the other charge and relaxed. Each method relaxed both states at those spins, and followed each along the line through the minima, with closed shells kept unpolarised. Lower electronic states were searched for at both minima's structures, and not at the other points. The points take a looser SCF tolerance than the default, which moved a test's energy by under 0.2 meV. Where the carrier leaves its orbital on the defect, the difference of the two curves is extended as a straight line. Levels have Kumagai and Oba's correction (Phys. Rev. B 89, 195205), and count from that method's own band edges. The ions beyond the cell are added, as a second vibration that a point charge displaces, to the relaxation energies, Huang–Rhys factors, light, barriers and cross-sections. Cross-sections follow Alkauskas, Yan and Van de Walle (Phys. Rev. B 90, 075202), on each method's anharmonic curves. All take HSE06's electron–phonon coupling with the bands within 26 meV of the edge, uncorrected for the cell's charge, and a point charge's Sommerfeld factor at HSE06's harmonic mean mass. That analysis is by our own code. There is no spin–orbit coupling, dispersion term, vibrational entropy or narrowing of the gap by vibrations.", "lab_check": {"result": "This kind missed most of the marks that were set before it was compared with measurements. Only its levels passed. The figures are HSE06's, mostly for Si, Ge and GaN, and no gate oxide or silicon nitride was checked.", "levels": "Passed in HSE06 and DD-r²SCAN, and missed in the other two. 55 of 57 were found, and missed by 0.13 eV on average (10% of the gap), and by up to 0.67. DD-r²SCAN's missed by 0.13, HISS's by 0.18 and r²SCAN's by 0.28. Differences within a host missed by 0.14 eV, which is 90% of their mean size, though those over 0.2 eV had the right sign in 93% of pairs. The only three in oxides (Ga₂O₃ and ZnO) were all about 0.4 eV too shallow (34 to 71% of their depth). HSE06's gaps of GaN and AlN are 8% too narrow, and the other hybrids' 5 to 16% too wide. Oxides' gaps may be further off.", "relaxation_energies": "Missed. 20 were too large by 0.17 eV on average (53% of the measured mean), as an offset and not a factor, and the other hybrids' were larger still. In GaN about 0.07 eV of that comes from how the measured ones are defined. Changes within a host were good to 28%, and those over 0.1 eV had the right sign in 96% of pairs. Ten phonon energies were 37% too low, largely as they leave out the ions beyond the cell.", "light": "Missed. All 16 energies were too low, by 0.45 eV on average (17%; DD-r²SCAN's missed by 12% and HISS's by 11%) and by up to 1.3 in ZnO, though changes over 0.2 eV within a host all had the right sign. Ten widths in GaN were within 11% on average, but their order was unreliable.", "cross_sections": "Missed badly. 30 of 44 got a value. The 16 that release under three times their relaxation energy were off by a median factor of 10, and by up to 10⁵. The other 14 were off by a median factor of about 6,000, and by up to 10¹⁰ or more, nearly all too low, as were all 7 at attractive centres.", "barriers": "Missed. The cross-sections' own had a value for only 11, which missed by 0.02 eV on average, or as much as their size. Of the 16 classical barriers on the curves, 8 were under 0.1 eV, and the rest were 0.12 to 2.3 eV. So a high barrier or a small cross-section here doesn't show that the real capture is slow."}, "known_error": "A random sample, of 69 levels of 25 defects, was repeated in HSE06 in a cell about twice as large, at one k-point. In gaps over 2 eV the levels moved by 0.3% of the gap on average, the relaxation energies by 1.5% of their mean and the barriers by 5% of theirs. In narrower gaps those were 1.3%, 7% and 27%, the last mostly in a few cases. Cross-sections typically moved under twofold, but at worst by over 10⁵ (in Ge). By the later, fuller set of those repeats, about one in nine distances between the minima, and one in seven Huang–Rhys factors, moved by 10% or more. Searching 26 crossings in all coordinates changed their barriers by about 20% of their mean, and lowered 5 by over 0.1 eV. In a small cell, VASP's HSE06 repeated 172 sums of the two relaxation energies to 0.3% of their mean in the wider gaps, and to 0.5% in the narrower. In one more it ended in another electronic state, and was 55% higher. A barrier that rests on an extended curve is rough. Searching 61 defects again, with three times the random moves, found a lower state at 7 of their 183 stable charges (4%).", "definitions": "Q is the mass-weighted distance along the straight line from the higher charge's minimum (x = 0) to the lower's (x = 1). A charge's relaxation energy is its energy at the other's structure above its own minimum. Its phonon energy is from the cell's curvature along Q about that minimum, and its Huang–Rhys factor counts the phonons in its relaxation. A barrier on the curves is the least classical energy at which the two states meet, with the carrier at its band's edge. Tunnelling or a crossing off the line can make a real activation energy far lower, and a repulsive centre's field adds to it. Marcus's is (released − λ)²/4λ, for the mean relaxation energy λ, where the two are within twofold. A capture is inverted if it releases more than the final charge's relaxation energy. Light's energies are vertical ones, between the level and that band's edge. They're given where they lie in the gap and both charges keep the carrier on the defect, and don't show that it glows. A width is at half height, for a Gaussian. It takes one vibration along the line for all those in the cell, and so is narrower than they would give wherever soft and stiff ones both take part. A cross-section is for direct capture by many phonons alone, into one final structure, and is the coefficient over √(3kT/m), with the density-of-states mass. It leaves out capture through excited or hydrogen-like states, other vibrations, Auger capture and light, so a real one can be far larger. The carrier is taken to be in its band, though many oxides trap holes by themselves. A host's atom between the sites, with an empty site beside it, has sometimes just swung aside by about 1 Å, with its bonds whole. A small v is a vacancy.", "notes_with_values_in_HSE06_unless_they_name_another_method": ["Some of these results are doubtful; see the notes after them."], "band_gap_eV": {"HSE06": 5.77, "DD-r²SCAN": 6.95, "HISS": 6.62, "r²SCAN": 4.99}, "level_above_valence_band_eV": {"HSE06": 4.57, "DD-r²SCAN": 4.9, "HISS": 4.96, "r²SCAN": 3.82}, "distance_between_the_minima_u½Å": {"HSE06": 3.47, "DD-r²SCAN": 3.46, "HISS": 3.55, "r²SCAN": 3.32}, "longest_move_of_an_atom_Å": {"HSE06": 0.51, "DD-r²SCAN": 0.49, "HISS": 0.5, "r²SCAN": 0.48}, "part_of_each_relaxation_energy_from_ions_beyond_the_cell_eV": 0.21, "states": [{"charge": -1, "net_spin_μB": 0, "structure_in_HSE06": "One Al lies on a 4-fold site of Si, with 4 N at 1.82 to 1.88 Å. One C lies on a 4-fold site of Si, with 4 N at 1.47 to 1.57 Å. Those two atoms are 2.96 Å apart.", "relaxation_energy_eV": {"HSE06": 1.29, "DD-r²SCAN": 1.24, "HISS": 1.35, "r²SCAN": 1.13}, "phonon_energy_meV": {"HSE06": 67, "DD-r²SCAN": 64, "HISS": 70, "r²SCAN": 60}, "Huang_Rhys_factor": {"HSE06": 18.0, "DD-r²SCAN": 18.0, "HISS": 18.0, "r²SCAN": 17.0}}, {"charge": -2, "net_spin_μB": 1, "structure_in_HSE06": "One Al lies on a 4-fold site of Si, with 4 N at 1.82 to 1.88 Å. One C lies 0.56 Å from a 4-fold site of Si, with 3 N at 1.42 to 1.46 Å. Those two atoms are 3.03 Å apart.", "relaxation_is_a_rough_one_from_an_extended_curve_in": "HSE06, DD-r²SCAN, HISS and r²SCAN", "relaxation_energy_eV": {"HSE06": 2.09, "DD-r²SCAN": 2.54, "HISS": 2.65, "r²SCAN": 2.09}, "phonon_energy_meV": {"HSE06": 39, "DD-r²SCAN": 42, "HISS": 42, "r²SCAN": 40}, "Huang_Rhys_factor": {"HSE06": 49.0, "DD-r²SCAN": 58.0, "HISS": 60.0, "r²SCAN": 48.0}}], "electron_capture": {"reaction": "Al_Si–C_Si(-1) + e⁻ → Al_Si–C_Si(-2)", "centre": "repulsive", "energy_released_eV": {"HSE06": 1.2, "DD-r²SCAN": 2.05, "HISS": 1.66, "r²SCAN": 1.17}, "barrier_rests_on_an_extended_curve_in": "DD-r²SCAN", "barrier_on_the_curves_eV": {"DD-r²SCAN": 0.05}, "Marcus's_barrier_eV": {"HSE06": 0.04, "HISS": 0.01, "r²SCAN": 0.03}, "absorbed_light_that_frees_the_carrier_eV": {"HSE06": 2.49, "DD-r²SCAN": 3.29, "HISS": 3.01, "r²SCAN": 2.3}, "direct_multiphonon_cross_section_at_300_K_cm²": {"HSE06": 2.9e-20, "DD-r²SCAN": 5.8e-18, "HISS": 5.2e-20, "r²SCAN": 9.8e-20}, "its_range_among_the_hybrids_in_decades": 2.3, "in_HSE06": {"coupling_eV_per_u½Å": 0.025, "coupling_taken_at": "Al_Si–C_Si(-2)", "Sommerfeld_factor_at_300_K": 0.0019, "coefficient_at_300_K_cm³_per_s": 4.1e-13, "cross_section_cm²": {"150 K": 3.1e-22, "450 K": 3.5e-19}, "its_activation_energy_near_300_K_eV": 0.17}}, "hole_capture": {"reaction": "Al_Si–C_Si(-2) + h⁺ → Al_Si–C_Si(-1)", "centre": "attractive", "energy_released_eV": {"HSE06": 4.57, "DD-r²SCAN": 4.9, "HISS": 4.96, "r²SCAN": 3.82}, "barrier_on_the_curves_eV": {"HSE06": "not found, as too few points count", "DD-r²SCAN": "not found, as too few points count", "HISS": "not found, as too few points count", "r²SCAN": "not found, as too few points count"}, "Marcus's_barrier_eV": {"HSE06": 1.23, "HISS": 1.09, "r²SCAN": 0.76}, "emitted_light_eV": {"HSE06": 3.28, "DD-r²SCAN": 3.66, "HISS": 3.61, "r²SCAN": 2.69}, "its_width_at_0_K_eV": {"HSE06": 0.45, "DD-r²SCAN": 0.44, "HISS": 0.44, "r²SCAN": 0.45}, "no_cross_section": "The curves give none."}, "agreement_between_methods": {"the_level_lies": {"in the gap's upper half": "HSE06, DD-r²SCAN, HISS and r²SCAN"}, "the_electron's_capture_is": {"not inverted": "HSE06, DD-r²SCAN, HISS and r²SCAN"}, "the_hole's_capture_is": {"inverted": "HSE06, DD-r²SCAN, HISS and r²SCAN"}, "range_of_λ_among_the_hybrids_as_percent_of_its_mean": 17}, "atoms_in_HSE06": {"orbital_that_takes_the_carrier": "By Löwdin's projections at x = 0.4 and one k-point, which can make like atoms differ, it has 43% on C1 (mostly p) and 16% on N4 (mostly p), and 4% on the half of the atoms that is furthest from the defect.", "bonds_and_near_distances_that_change_most_Å_from_-1_to_-2": ["N4–C1 1.566 → 2.508", "Si2–N4 1.790 → 1.628", "Si4–N4 1.761 → 1.621", "N3–C1 1.541 → 1.457", "N2–C1 1.522 → 1.443", "N1–C1 1.466 → 1.418"], "columns": "atom | place at x = 0, in Å from the defect's middle | move to x = 1, in Å | moments at x = 0 and 1, in μB | Bader charges likewise", "nearest_atoms": ["Al1 | 0.10 -1.28 0.73 | -0.01 0.10 -0.02 | 0.00 0.02 | 2.51 2.51", "C1 | -0.10 1.28 -0.73 | 0.25 -0.09 -0.44 | 0.00 0.50 | 1.22 1.09", "N1 | 0.08 -0.17 -0.78 | 0.05 -0.03 -0.11 | 0.00 0.08 | -1.88 -1.93", "N2 | 1.28 1.92 -0.71 | 0.08 -0.02 -0.13 | 0.00 0.07 | -1.89 -1.94", "N3 | -0.86 1.74 -1.99 | 0.06 0.00 -0.13 | 0.00 0.05 | -1.90 -1.97", "N4 | -0.85 1.69 0.57 | -0.14 0.21 0.37 | 0.00 0.03 | -1.89 -2.29", "N5 | 0.08 -0.36 2.30 | 0.01 0.03 0.02 | 0.00 0.00 | -2.41 -2.41", "N6 | 1.52 -2.44 0.74 | -0.03 0.03 -0.01 | 0.00 0.00 | -2.40 -2.40", "N7 | -1.38 -2.39 0.75 | 0.01 0.04 -0.01 | 0.00 0.00 | -2.40 -2.40", "Si1 | -0.10 1.31 -3.53 | 0.02 -0.02 -0.10 | 0.00 0.05 | 3.18 3.18", "Si2 | -0.09 1.30 2.15 | -0.07 0.06 0.10 | 0.00 0.01 | 3.18 3.19", "Si3 | -2.48 2.42 -2.10 | 0.04 -0.02 0.04 | 0.00 0.02 | 3.18 3.17", "Si4 | -2.46 2.40 0.70 | -0.05 0.05 0.12 | 0.00 0.01 | 3.17 3.18", "N8 | -3.28 1.92 2.17 | -0.15 0.08 0.09 | 0.00 0.00 | -2.39 -2.40"]}, "curves_in_HSE06": {"columns": "x | Q in u½Å | the cell's energy in eV above its own minimum, of Al_Si–C_Si(-1) | of Al_Si–C_Si(-2). Brackets mark a point that the curve leaves out, as one charge's electrons are changing their state there or before it, and a dash one that wasn't obtained.", "points": ["-0.43 | -1.50 | 2.687 | (4.194)", "-0.35 | -1.21 | 1.455 | (3.035)", "-0.25 | -0.88 | 0.609 | (2.244)", "-0.22 | -0.76 | 0.430 | (2.076)", "0.00 | 0.00 | 0.000 | (1.616)", "0.20 | 0.69 | 0.146 | 1.379", "0.40 | 1.39 | 0.391 | 0.856", "0.60 | 2.08 | 0.619 | 0.379", "0.80 | 2.77 | 0.832 | 0.092", "1.00 | 3.47 | 1.086 | 0.000", "1.24 | 4.31 | 1.544 | 0.128", "1.53 | 5.31 | 2.413 | 0.594", "1.82 | 6.31 | 3.702 | 1.413", "2.10 | 7.30 | (5.379) | 2.615"]}, "host_crystal": {"primitive_cell_Å": ["0.0000 0.0000 -2.9061", "3.8027 -6.5865 0.0000", "-7.6055 0.0000 0.0000"], "supercell_matrix": [[0, 2, 1], [0, 1, -1], [-4, -1, 0]], "nearest_image_Å": 13.2, "means_over_directions_in_r²SCAN": {"optical_permittivity": 4.02, "static_permittivity": 7.75, "mean_longitudinal_optical_phonon_meV": 130}, "masses_of_one_band_and_valley_in_HSE06": {"electron": {"density_of_states": 0.71, "harmonic_mean": 0.47}, "hole": {"density_of_states": 1.0, "harmonic_mean": 0.96}}}, "notes_on_the_results": {"notes_with_values_in_HSE06_unless_they_name_another_method": ["In the search for starts this pair at -2 lay above its separated parts at every Fermi level, so there it isn't bound, and would last only while they can't move."]}, "run_times": ["HSE06 relaxation and search for lower electronic states in our DFT code, 3 runs (168 atoms): 16 to 18 s each on one H100.", "HSE06 in our DFT code: both charges' relaxations, the points of both curves, and the searches for lower electronic states (168 atoms): 132 s on one H100.", "HSE06 relaxation of the perfect supercell, and band edges in the primitive cell, in our DFT code (168 atoms): 27 s on one H200.", "HSE06 electron–phonon couplings with the band edges in our DFT code (168 atoms): 106 s on one H100.", "DD-r²SCAN in our DFT code: both charges' relaxations, the points of both curves, and the searches for lower electronic states (168 atoms): 188 s on one H100.", "DD-r²SCAN relaxation of the perfect supercell, and band edges in the primitive cell, in our DFT code (168 atoms): 17 s on one H200.", "HISS in our DFT code: both charges' relaxations, the points of both curves, and the searches for lower electronic states (168 atoms): 262 s on one H100.", "HISS relaxation of the perfect supercell, and band edges in the primitive cell, in our DFT code (168 atoms): 37 s on one H200.", "r²SCAN in our DFT code: both charges' relaxations, the points of both curves, and the searches for lower electronic states (168 atoms): 470 s on 32 vCPUs (AMD EPYC 9755).", "r²SCAN relaxation of the perfect supercell, and band edges in the primitive cell, in our DFT code (168 atoms): 12 s on 32 vCPUs (AMD EPYC)."]}